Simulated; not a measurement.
{"formula": "Ag7TeSe3", "space_group": "Cm", "property": "plasma frequency and Fermi velocity", "method": {"name": "r²SCAN", "program": "The DFT code and BoltzTraP2 26.3.1", "known_error": "In our tests on 28 metals, its plasma frequencies missed the measured ones by 13% in the median and were mostly too high, most of all in the magnets Fe and FeSn, at 1.7 and 2.6 times the measured."}, "notes": ["BoltzTraP2 interpolated the bands from 226 irreducible k-points. The sums over the Fermi surface are at 300 K, without spin–orbit coupling. The plasma frequency is Drude's, unscreened. All electrons are taken to have one mean free path λ, which isn't calculated. Correlations that make electrons heavier are left out."], "values": {"plasma_frequency_eV": 2.19, "rms_fermi_velocity_1e5_m_per_s": 2.8, "resistivity_times_mean_free_path_1e-16_ohm_m2": 31.4, "lowest_plasma_frequency_eV": 2.11, "highest_plasma_frequency_eV": 2.3, "resistivity_times_mean_free_path_along_best_axis_1e-16_ohm_m2": 29.5, "resistivity_times_mean_free_path_along_worst_axis_1e-16_ohm_m2": 33.0}, "structure": {"cell": {"a": 9.327, "b": 9.379, "c": 7.387, "beta": 127.28}, "sites": [["Ag", "2a", 0, 0, 0], ["Ag", "2a", 0.2473, 0, 0.5063], ["Ag", "2a", 0.5164, 0, 0.2457], ["Ag", "4b", 0.021, 0.2156, 0.5061], ["Ag", "4b", 0.2878, 0.2668, 0.0036], ["Te", "2a", 0.6214, 0, 0.7047], ["Se", "2a", 0.1737, 0, 0.8066], ["Se", "4b", 0.16, 0.2475, 0.2523]], "relaxed_in": "r²SCAN", "starting_structure": "a calculated one from the Alexandria database"}, "ground_state": {"method": "r²SCAN", "program": "dft", "energy_above_hull_meV_per_atom": 59, "magnetic_order": "none"}, "notes_on_the_results": {"notes": ["The plasma frequency is 2.30 eV along b, 2.17 at 19° from a and 2.11 at 19° from the normal to the ab plane, with a root mean square of 2.19. On their own k-mesh, these sums have 0.55 states per eV and atom at the Fermi level.", "The resistivity times λ is 29.5 × 10⁻¹⁶ Ω m² along b, 31.7 at 5° from c and 33.0 at 5° from the normal to the bc plane, with a harmonic mean of 31.4."]}, "run_times": {"this_property": ["r²SCAN single point with band energies, 3 runs (11 atoms, 180 k-points): from 30 s (bands at 88 k-points) to 68 s (bands at 320 k-points) on 16 vCPUs (Intel Xeon), summing to 2.6 min.", "BoltzTraP2, band interpolation and Boltzmann transport, 2 runs (11 atoms, 5 bands): 2 s (88 irreducible k-points) and 2 s (226 irreducible k-points) on 4 vCPUs (AMD EPYC).", "Together these used 42 vCPU-minutes."]}}